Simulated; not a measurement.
{"formula": "Sr2RuTaO6", "space_group": "Fm-3m", "property": "Mössbauer parameters", "of": {"nucleus": "99Ru"}, "method": {"name": "r²SCAN", "program": "dft", "known_error": "In our tests its isomer shifts missed 11 measured ones by 0.06 mm/s on average, of a range of 1.9."}, "notes": ["The parameters are for atoms at rest. Velocities are for the γ ray of 89.4 keV.", "The hyperfine field rests on the calculated magnetic order, leaves out its orbital and dipolar parts, which can be as large, and isn't given as a value. In our tests on two oxides, with parallel spins, it was 0.9 and 2.9 times the measured one.", "The isomer shift is against Ru metal, from the density at the nucleus by a straight line that is fitted to the measured shifts of 11 sites. Four of those are complex ions, which we calculated in salts of our own choice.", "The values leave out spin–orbit coupling.", "The remaining notes are on the crystal's structure and ground state.", "Without a U, r²SCAN can turn an insulating oxide or halide with moments into a metal.", "The magnetic orders were compared without spin–orbit coupling, which is strong on Ru, and can change which is lowest.", "r²SCAN can give a metal moments that are too large, or that the real one lacks, and can choose the wrong order."], "caution": "The crystal's structure or ground state is in some doubt; see the notes after the results.", "values": {"sites": {"Ru": {"isomer_shift_mm_per_s": -0.53, "quadrupole_coupling_mm_per_s": 0, "contact_hyperfine_field_T": null}}}, "structure": {"cell": {"a": 7.965}, "sites": [["Sr", "8c", 0.25, 0.25, 0.25], ["Ru", "4a", 0, 0, 0], ["Ta", "4b", 0.5, 0.5, 0.5], ["O", "24e", 0.2527, 0, 0]], "relaxed_in": "r²SCAN", "starting_structure": "a calculated one from the Alexandria database"}, "ground_state": {"method": "r²SCAN", "program": "dft", "energy_above_hull_meV_per_atom": 20, "magnetic_order": "ferromagnetic"}, "notes_on_the_results": {"notes": ["At Ru the calculation gives a contact hyperfine field of −15.8 T, counted as positive along the crystal's net spin moment.", "By Löwdin's projections, Ru's d orbitals hold 6.48 electrons. These counts move charge from anions to cations, so they compare only between sites with like neighbours, and to about 0.03 electron.", "The remaining notes are on the crystal's structure and ground state.", "The Ru ions lie on a symmetry axis and, by a rough count from the net moment, may have their d level partly filled. Uniform strains that split it led to no clearly lower state, but no run started from a Jahn–Teller distortion that alternates from ion to ion. So r²SCAN could have missed a gap that needs such a distortion, or an order of the orbitals or charges."]}, "run_times": {"this_property": ["r²SCAN single point with electric field gradients, 2 runs (10 atoms, spin-polarised): 8 s (12×12×12 k-mesh) and 14 s (15×15×15 k-mesh) on 16 vCPUs (AMD EPYC).", "r²SCAN single point (10 atoms, 1,024 k-points, spin-polarised): 25 s on 4 vCPUs (Intel Xeon).", "Together these used 7.5 vCPU-minutes."]}}